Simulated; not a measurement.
{"formula": "NbNi9Si2", "space_group": "P4/mmm", "property": "orbital make-up of the electronic states", "method": {"name": "r²SCAN, with Löwdin's projections of the states", "program": "our DFT code", "known_error": "In our tests on 61 crystals, our DFT code and VASP agreed within 0.05 eV on a centre and 1 point on a share nine times in ten, but another choice of orbitals often changes a share by 10 to 60% of itself, and typically moves a centre by 0.1 eV, or by 0.3 for an early metal's d and 0.7 for a metal's p."}, "notes": ["Our DFT code projects the states on free atoms' orbitals, made orthogonal by Löwdin's method, and our own script averages over energy, so counts and shares are approximate.", "A shell's centre is the mean energy of the middle 80% of its filled states, over all its element's atoms, and its marks are the means around their 10% and 90% points. Its count includes its share of the bonds, so a formally empty shell has one too.", "Energies are from the Fermi level, and states are counted down to −12 eV, or −17 for Nb 4d and Si 3p. A shell may have gaps between its marks, so its centre is a mean and needn't be a level. Weight in a distant band can pull a mark far out, and the centre too.", "Densities of states are of both spins, and are converged to about 5%, except beside narrow peaks and in dips. Those at the Fermi level are averaged over about 0.1 eV, so beside a steep edge they take in its tail.", "The rest of the states lies in shells that aren't named, such as most elements' outer s, or in no orbital, as between the atoms. Most metals' empty p shells aren't projected on, so their neighbours' counts and shares take in part of that weight."], "structure": {"cell": {"a": 3.544, "c": 10.473}, "sites": [["Nb", "1a", 0, 0, 0], ["Ni", "1c", 0.5, 0.5, 0], ["Ni", "2e", 0, 0.5, 0.5], ["Ni", "2h", 0.5, 0.5, 0.3381], ["Ni", "4i", 0, 0.5, 0.1761], ["Si", "2g", 0, 0, 0.3408]], "relaxed_in": "r²SCAN", "starting_structure": "a calculated one from the Alexandria database"}, "values": {"filled_shells": {"Nb 4d": {"electrons_per_atom": 4.4, "centre_eV": -3.98, "lower_mark_eV": -5.8, "upper_mark_eV": -1.7}, "Ni 3d": {"electrons_per_atom": 8.9, "centre_eV": -2.5, "lower_mark_eV": -4.5, "upper_mark_eV": -1.0}, "Si 3p": {"electrons_per_atom": 3.1, "centre_eV": -5.27, "lower_mark_eV": -7.7, "upper_mark_eV": -2.2}}, "states_at_the_fermi_level_per_eV_per_atom": 0.33, "mean_states_per_eV_per_atom_in_ranges_from_the_fermi_level": {"−1.5 to 0 eV": 1.09, "−0.3 to 0 eV": 0.21, "0 to 0.3 eV": 0.58, "0 to 1.5 eV": 0.67}, "shares_at_the_fermi_level_percent": {"Ni 3d": 73, "Si 3p": 15, "Nb 4d": 7, "the rest": 5}, "states_at_the_fermi_level_per_eV_per_atom_of_its_element": {"Nb 4d": 0.28, "Ni 3d": 0.32, "Si 3p": 0.3}}, "ground_state": {"method": "r²SCAN", "program": "our DFT code", "energy_above_hull_meV_per_atom": 21, "magnetic_order": "none"}, "notes_on_the_results": {"notes": ["Within 1.5 eV of the Fermi level the density of states, per eV and atom and averaged over about 0.1 eV, is highest (2.54) at the lower end of that range. Within 1.5 eV of the Fermi level it is lowest (0.19) at −0.20 eV."]}, "run_times": {"this_property": ["Our DFT code, r²SCAN single point with density of states (12 atoms, 400 k-points, 2,527-point k-mesh for the density of states): 27 s on 16 vCPUs (AMD EPYC)."]}}